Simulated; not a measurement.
{"material": "amorphous AlTaO₄ on monolayer WS₂", "family": "amorphous insulators on monolayer channels", "design": {"channel": "WS2", "host": "Ta", "guest": "Al", "share": 0.5, "nitrogen": 0}, "what": "band alignment of amorphous AlTaO₄ and monolayer WS₂, as the mean of 16 stacks", "method": "A stack is periodic, with one perfect trigonal prismatic sheet of 12 formula units between the two faces of a film of the insulator. The film was melted and quenched alone by the learned potential PET-MAD, with every mass set to 25 u, and four hydrogens on each face, which extra anions balance (two H₂O in an oxide). Restraints kept it within 21 Å, the anions apart, and each hydrogen on an anion near its face. That potential, with D3's dispersion, laid the sheet on the film and set the stack's height. Then r²SCAN+rVV10 relaxed its atoms for up to about eight steps at Γ, and r²SCAN at one other k-point lined up the sheet and the film's middle by the potentials at their atoms. The insulator's edges are medians over 6 cells of the glass alone, which PET-MAD quenched and r²SCAN relaxed. They are from PBE0 with 1/ε∞ of exact exchange, in one snapshot of PET-MAD's zero-point and 300 K vibrations. The sheet is cut from the 2H crystal, as r²SCAN+rVV10 relaxes that. Its edges are the free sheet's in HSE06, each moved as spin–orbit coupling moves r²SCAN's. The code is our DFT code, but for the crystal, the spin–orbit shifts and the glass's ε∞, which are VASP's. The optical permittivity is from r²SCAN in VASP.", "check_against_measurements": {"summary": "This method failed its check, against 20 barriers for holes by photoemission on MoS₂ and WS₂ of one or more layers. A change of insulator was 1.31 eV off (root mean square), where 0.5 was allowed and predicting no change gives 1.28. The values were 1.0 eV off, and the worst, one each of TiO₂ and ZnO, 2.5 eV. Three changes of channel on silica were 0.95 eV off, against 0.57. Six conduction edges by internal photoemission were from 0.4 eV too low to 1.4 eV too high. These figures are from before hydrogen was tethered to the anions in the melt. The channel's gap, which the barrier for electrons subtracts, is unchecked, as are the density, the permittivity and the bonds.", "properties": {}}, "caveats": ["The barriers rest on the dipoles of the film's faces, which the potential and the assumed amount of hydrogen set, and the standard errors leave that out. The potential feels no long-range field, and nothing keeps a film unpolarised. So a stack's barriers are for the film's middle, between faces whose own can differ by 2 eV. An insulator that is grown on a sheet may meet it quite differently, and its screening of the sheet's gap isn't included.", "A stack has a gap if r²SCAN gives it over 0.3 eV at its one k-point. The others are averaged in, and the mean is unsound if they are the majority.", "By our own rule, a cell is partly crystallised if its cations' strongest Bragg peak is over half a perfect crystal's. Glassy ones have 0.15 to 0.4 of it, and some lie between.", "The hybrid's gaps of these glasses can miss those of real films by about 2 eV either way. Silica's is 9.9 eV against a measured 8.9 (Afanas'ev and Stesmans, 2000).", "The quick quench leaves defects in some films, such as molecules of water, or silicon with under four anions."], "against_photoemission": "This very pair wasn't compared. In the check's Al₂O₃ on monolayer WS₂, the barrier for holes is 0.32 eV above one group's measured value. This design may miss by another amount.", "percent_of_stacks_with_a_gap": 100.0, "channel_gap_ev": 2.09, "values": {"electron_barrier_ev": 1.162, "hole_barrier_ev": 3.11, "insulator_gap_ev": 6.361, "density_g_cm3": 5.26, "optical_permittivity": 3.216}, "standard_errors_of_sampling": {"electron_barrier_ev": 0.171, "hole_barrier_ev": 0.135, "insulator_gap_ev": 0.176, "density_g_cm3": 0.087, "optical_permittivity": 0.061}, "standard_deviation_between_stacks_ev": 0.478, "with_the_glass_edges_from": {"r2scan": {"electron_barrier_ev": 0.372, "hole_barrier_ev": 1.717}, "hse06": {"electron_barrier_ev": 0.754, "hole_barrier_ev": 2.488}, "dielectric_dependent_pbe0_at_rest": {"electron_barrier_ev": 1.305, "hole_barrier_ev": 3.282}}, "partly_crystallised_but_counted_with_the_rest": {"stacks": "0 of 16", "cells_of_the_glass": "0 of 6"}, "estimate_for_four_sheets": {"how": "No such stack was calculated. Four free sheets' edges are placed by the potentials at their outermost sheet's atoms, in the monolayer's line-up. They are from a 6×6 k-mesh, which can widen the gap by about 0.1 eV.", "electron_barrier_ev": 1.197, "hole_barrier_ev": 3.491, "channel_gap_ev": 1.674}, "definitions": "The barrier for holes is the channel's valence edge less the insulator's, and that for electrons is the insulator's conduction edge less the channel's. By our own rule, the glass's valence edge passes over one filled level for every 20 anions, which in oxides usually puts it 0.2 to 0.7 eV under the highest, and with nitrogen can put it further. Its conduction edge passes over up to as many empty levels that are spread over fewer than ten atoms.", "run_times": ["r²SCAN and HSE06 on the channel in our DFT code, 2 runs (3 to 12 atoms): 22 to 28 s each on 16 vCPUs (AMD EPYC, Intel Xeon).", "melt, quench and vibrations of the glass with PET-MAD, 6 runs (108 atoms): 1,697 to 1,790 s each on 4 vCPUs (AMD EPYC).", "r²SCAN relaxation of the glass in our DFT code, 6 runs (108 atoms): 125 to 575 s each on 16 vCPUs (AMD EPYC).", "levels of the glass in our DFT code, once with HSE06 and twice with dielectric-dependent PBE0, 6 runs (108 atoms): 189 to 618 s each on 16 vCPUs (AMD EPYC, Intel Xeon).", "melt and quench of the film with PET-MAD, 16 runs (132 atoms): 754 to 1,590 s each on 4 vCPUs (Intel Xeon).", "relaxation of the sheet on the film with PET-MAD and D3, 16 runs (168 atoms): 321 to 772 s each on 4 vCPUs (AMD EPYC).", "r²SCAN+rVV10 relaxation of the stack in our DFT code, 16 runs (168 atoms): 78 to 304 s each on 16 vCPUs (AMD EPYC, Intel Xeon)."]}